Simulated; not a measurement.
{"formula": "Sr4Mn2O7", "space_group": "P2_1/c", "property": "orbital make-up of the electronic states", "method": {"name": "r²SCAN+U (U = 1.7 eV on Mn), with Löwdin's projections of the states", "program": "our DFT code", "known_error": "In our tests on eleven compounds of Cr to Ni, VASP's U, which acts on other orbitals than our DFT code's, gave the d states 1 to 9 points more of the valence edge, in one made the lowest empty state another band's, and moved the d states' centre up by up to 0.4 eV and the anion's p down by up to 0.6 in the five where those were compared, while another choice of orbitals often changes a share by 10 to 60% of itself."}, "notes": ["Our DFT code projects the states on free atoms' orbitals, made orthogonal by Löwdin's method, and our own script averages over energy, so counts and shares are approximate.", "A shell's centre is the mean energy of the middle 80% of its filled states, over all its element's atoms, and its marks are the means around their 10% and 90% points. Its count includes its share of the bonds, so a formally empty shell has one too.", "What a shell has below the lowest energy that is counted, as in the 2s bands of N, O and F, is left out, so its count can be short.", "Energies are from the valence-band top, and states are counted down to −12 eV. A shell may have gaps between its marks, so its centre is a mean and needn't be a level. Weight in a distant band can pull a mark far out, and the centre too.", "The U lowers the filled states of the shell that it acts on and raises the empty ones, so these figures depend on its size.", "The shares of the highest filled and the lowest empty state are means over any states that are degenerate with them. Those within 0.3 eV can differ, since a flatter band nearby can outweigh that state.", "The rest of the states lies in shells that aren't named, such as most elements' outer s, or in no orbital, as between the atoms. Most metals' empty p shells aren't projected on, so their neighbours' counts and shares take in part of that weight.", "The empty d shell of Sr is projected on for the shares, and not for the counts.", "The d shell of Sr is wide enough to take in part of the neighbours' states, so its weight in the filled states can be too high.", "The remaining notes are on the crystal's structure and ground state.", "In our tests on oxides, the gap in r²SCAN with a U missed measured ones by 0.5 eV on average, and was about as often too wide as too narrow.", "r²SCAN+U can choose the wrong magnetic order, or give one to a crystal that really has none."], "caution": "The crystal's structure or ground state is in some doubt; see the notes after the results.", "structure": {"cell": {"a": 6.836, "b": 5.463, "c": 10.727, "beta": 113.2}, "sites": [["Sr", "4e", 0.2937, 0.2263, 0.205], ["Sr", "4e", 0.2945, 0.7357, 0.4433], ["Mn", "4e", 0.0008, 0.2538, 0.8775], ["O", "2a", 0, 0, 0], ["O", "4e", 0.0025, 0.5247, 0.7734], ["O", "4e", 0.3105, 0.7243, 0.1899], ["O", "4e", 0.3118, 0.2354, 0.465]], "relaxed_in": "r²SCAN+U (U = 1.7 eV on Mn)", "starting_structure": "a guess, made by putting other elements into another crystal's structure, and relaxing or resizing it with learned potentials"}, "values": {"filled_shells": {"Mn 3d": {"electrons_per_atom": 5.0, "centre_eV": -3.32, "lower_mark_eV": -5.1, "upper_mark_eV": -0.7}, "O 2p": {"electrons_per_atom": 5.2, "centre_eV": -2.24, "lower_mark_eV": -4.4, "upper_mark_eV": -0.8}}, "shares_within_0.3_eV_of_the_valence_band_top_percent": {"O 2p": 54, "Mn 3d": 33, "Sr 4d": 4, "the rest": 9}, "shares_within_0.3_eV_of_the_conduction_band_bottom_percent": {"Mn 3d": 51, "O 2p": 33, "Sr 4d": 6, "the rest": 9}, "shares_of_the_highest_filled_state_percent": {"O 2p": 55, "Mn 3d": 32, "Sr 4d": 3, "the rest": 10}, "shares_of_the_lowest_empty_state_percent": {"Mn 3d": 51, "O 2p": 29, "Sr 4d": 9, "the rest": 11}}, "ground_state": {"method": "r²SCAN+U", "program": "our DFT code", "energy_above_hull_meV_per_atom": 0, "magnetic_order": "antiferromagnetic"}, "notes_on_the_results": {"notes": ["The remaining notes are on the crystal's structure and ground state.", "The electrons with a U may settle in several states, and this is the lowest that a search found in this cell."]}, "run_times": {"this_property": ["Our DFT code, r²SCAN+U single point with density of states, 2 runs (26 atoms, 60 k-points, 540-point k-mesh for the density of states, spin-polarised): 4.5 to 5.4 min each on 16 vCPUs (AMD EPYC).", "Of these, the runs added for the analysis of the shells (methods run: r²SCAN+U) used 72 vCPU-minutes.", "Of these, the runs added for the analysis of the band edges (methods run: r²SCAN+U) used 86 vCPU-minutes.", "A calculation may also rest on runs that weren't added for it."]}}